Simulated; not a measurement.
{"material": "amorphous SiO₂/largely crystalline HfO₂ with an oxide layer of Dy, at 3.6×10¹⁴ cations/cm²", "family": "thinner and thicker dipole layers between amorphous silica and largely crystalline hafnia", "design": {"dopant": "Dy", "codopant": null, "share": 50, "cations": 4}, "added_cations_1e14_per_cm2": {"Dy": 3.63}, "method": "Learned potentials made this structure. NEP89 quenched the two films, and PET-MAD relaxed them, and then, with every mass set to 25 u, melted the middle of the stack at 5000 K, held it at 3200 K for 4.5 ps, cooled it to 1400 K in 9 ps and then to 100 K, and relaxed it. r²SCAN in our DFT code at 500 eV (PAW, Γ point, dipole correction) then relaxed it for up to 12 steps, towards 0.12 eV/Å. Atoms tagged 0 stayed where the potentials put them, and those tagged 2 moved as one body. The undoped stacks' and crystalline oxides' values were calculated beforehand in our DFT code, with the same PAW files. A threshold shift is the vacuum step of a blank, which is the same stack with a layer of HfO₂, less this stack's. The learned potential is poor for open 4f shells, so it melted Y in place of Dy, and only the DFT relaxation tells the two apart. There Dy is trivalent, with its 4f electrons held in the core, so their levels are left out of the gap. The blank's layer has as many cations as this one. What HSE06 adds to the blank is taken from a blank with eight. No cell was tested for whether bonds still join the silica to the hafnia.", "check_against_measurements": "At this dose the method failed its check. With La, Al and Y, mean shifts from the blank were 0.165 V off, where predicting no shift gives 0.166, though the three came out in the measured order. From the stack with no layer, which wasn't the check's zero, they were 0.05 V off. The measured values were interpolated or scaled from other doses, and the other elements and quantities are unchecked at this one. Measured with Dy alone, in other stacks: about −0.25 V from a 1 nm cap, of which an unknown share reached the interface (Van Elshocht et al., Journal of Vacuum Science and Technology B 27, 209, 2009).", "limits": "There is no silicon channel, gate metal or fixed charge, and the layer was put at the interface by hand. The potentials have no explicit long-range electrostatics. PET-MAD's energies favour large dipoles more than r²SCAN's do, so it probably exaggerates differences between layers. The slab's free faces can set its gap. The melt's height is fixed by an assumed volume for each oxide, which the added thickness mostly repeats.", "note": "This is one small glass. Its step scatters from glass to glass by 0.6 to 1.2 V, depending on the layer, so only the mean of many is a prediction. A state's shares are as our DFT code divides it among the atoms, and another division would give other shares.", "caution": "Some of these results are doubtful; see the notes after them.", "zero_of_the_shifts": "The blank only adds HfO₂ to HfO₂, which should shift nothing, yet its vacuum step lies 0.21 ± 0.05 V from that of the stack with no layer, for an unknown cause. So the zero of these shifts is unsure by about that much, and those from the blank were mostly more negative than the measured ones. This layer's mean shift is negative from the blank and positive from the stack with no layer, so the calculation doesn't show which way it moves a threshold.", "threshold_shift_of_all_cells_V": {"mean": -0.096, "standard_error": 0.072, "cells": 127, "mean_from_the_stack_with_no_layer": 0.116}, "r2SCAN": {"vacuum_step_hafnia_less_silica_eV": -1.633, "slab_gap_eV": 4.224, "highest_filled_state_shares": {"Si": 0.02, "O": 0.95, "Hf": 0.01, "Dy": 0.01}, "lowest_empty_state_shares": {"Si": 0.0, "O": 0.4, "Hf": 0.6, "Dy": 0.0}, "threshold_shift_V": -0.583, "largest_force_left_eV_per_angstrom": 0.097, "dopants": {"Dy": {"effective_coordination_number": 5.01, "oxygen_bond_angstrom": 2.228, "share_of_its_oxygens_on_Si": 0.65, "share_of_its_oxygens_on_Hf": 0.5}}, "Si_O_Si_bridges": 40, "oxygens_on_one_Si": 16, "O_O_bonds": 0}, "structure_from_the_learned_potentials": {"cell_angstrom": [10.5, 10.5, 28.0], "elements": "Si O Si Si Si O O Si O O Si O O O O O Si O Si O O O O Si O Si Si O O O O Si O O O Si Si Si O O O Si Si Si Si O Si O O O O O O Si O O Si O O O O O O O O O Si O O Si O O Hf Hf O O O O Hf O Hf O O O O O O O Hf O O O O Hf Hf O O O Hf Hf O O Hf Hf O O O Hf O O O O O O O Hf Hf O Hf O O O O O O O O Hf O Hf O Hf Hf O O Hf O Hf O Hf O Hf Hf O Dy Dy Dy O O Dy O O O O", "tags": "0001010000011000011101010110001101000011101101101010110000110100111010112122212111221112112122221221222122112211222122111122111212112112212211111111111111", "positions_angstrom": [[4.517, 4.554, 6.23], [3.075, 4.313, 6.924], [4.161, 9.939, 6.247], [9.035, 9.291, 14.226], [8.043, 7.101, 6.313], [4.11, 0.404, 10.318], [4.951, 3.144, 5.574], [3.866, 0.668, 8.728], [1.1, 3.578, 8.59], [8.564, 9.489, 8.679], [5.426, 1.963, 6.591], [8.32, 0.176, 13.823], [0.459, 2.888, 14.526], [9.339, 2.092, 8.318], [1.422, 2.11, 6.483], [8.844, 5.83, 5.716], [1.598, 0.598, 7.064], [10.498, 9.341, 13.463], [3.296, 0.314, 11.754], [8.157, 7.998, 13.828], [9.036, 8.365, 6.375], [4.742, 3.968, 11.361], [6.899, 2.22, 7.156], [9.896, 3.857, 13.758], [2.257, 0.732, 8.542], [6.121, 4.705, 10.913], [8.556, 9.948, 10.266], [7.51, 6.721, 7.81], [4.508, 1.939, 7.945], [8.569, 0.456, 6.422], [8.852, 3.008, 12.806], [0.582, 9.064, 11.948], [5.689, 4.797, 7.337], [2.481, 6.271, 13.786], [2.621, 10.382, 6.028], [6.006, 6.187, 8.109], [9.541, 4.578, 6.432], [8.461, 1.982, 6.937], [5.13, 7.671, 17.122], [5.877, 5.752, 9.673], [0.899, 7.471, 12.019], [9.264, 9.726, 7.211], [4.482, 2.916, 12.625], [0.973, 6.367, 13.262], [1.624, 3.633, 7.037], [1.893, 10.007, 11.73], [0.648, 1.837, 15.774], [5.227, 0.574, 5.776], [7.243, 3.536, 10.626], [0.638, 4.596, 6.173], [4.072, 3.721, 13.943], [5.017, 7.252, 7.388], [10.018, 9.502, 10.835], [4.654, 9.088, 14.14], [9.304, 4.631, 8.066], [4.519, 5.859, 5.239], [5.155, 7.275, 5.762], [0.322, 10.137, 7.256], [6.722, 5.593, 12.133], [3.556, 9.182, 15.322], [6.736, 7.377, 5.378], [0.264, 4.942, 12.873], [4.384, 8.617, 5.341], [4.37, 9.854, 7.887], [7.324, 9.262, 10.978], [9.819, 3.358, 10.517], [8.509, 2.719, 11.237], [8.979, 3.137, 5.915], [9.204, 7.131, 17.097], [10.008, 3.449, 8.95], [3.25, 1.833, 12.278], [8.327, 1.096, 10.86], [3.655, 3.007, 21.241], [1.83, 7.341, 18.553], [8.898, 1.596, 20.755], [3.657, 1.635, 22.715], [1.908, 4.125, 20.938], [7.887, 0.227, 17.991], [0.156, 3.011, 21.236], [7.105, 2.71, 19.154], [5.259, 2.09, 18.364], [6.206, 5.447, 15.248], [5.404, 1.597, 20.755], [3.653, 6.895, 22.686], [3.763, 0.429, 18.82], [7.657, 8.08, 19.017], [10.343, 0.234, 18.667], [1.91, 9.382, 20.927], [5.043, 6.444, 18.623], [7.218, 2.466, 16.672], [7.156, 4.456, 22.759], [6.879, 5.583, 18.456], [3.652, 4.453, 22.761], [0.159, 8.265, 21.207], [5.404, 5.603, 22.324], [8.904, 4.122, 20.944], [2.052, 9.466, 17.62], [3.662, 9.691, 22.745], [8.909, 0.341, 22.332], [8.812, 6.168, 18.782], [5.404, 4.123, 20.949], [0.158, 4.455, 22.754], [7.158, 8.262, 21.211], [10.445, 5.722, 16.238], [0.155, 6.895, 22.679], [5.401, 6.85, 20.733], [3.424, 2.919, 19.098], [6.768, 6.604, 13.761], [5.413, 9.38, 20.93], [1.908, 6.855, 20.728], [5.987, 9.872, 14.53], [0.502, 5.604, 18.546], [7.153, 1.637, 22.716], [0.16, 9.693, 22.745], [0.158, 1.636, 22.706], [8.941, 1.95, 18.378], [3.66, 8.263, 21.208], [7.153, 6.895, 22.687], [7.035, 4.376, 16.734], [3.724, 8.11, 19.121], [4.273, 9.872, 12.708], [3.204, 5.653, 18.44], [8.9, 6.852, 20.729], [7.162, 9.692, 22.75], [9.09, 4.718, 14.902], [5.123, 3.909, 17.337], [1.677, 4.574, 16.328], [1.907, 5.603, 22.317], [1.547, 7.112, 16.644], [7.153, 3.009, 21.242], [0.314, 2.819, 19.115], [9.096, 9.147, 18.026], [8.905, 5.603, 22.32], [0.033, 8.105, 19.141], [0.145, 6.944, 14.564], [5.411, 0.341, 22.334], [1.912, 1.599, 20.753], [1.859, 4.025, 18.246], [8.908, 9.38, 20.928], [1.911, 0.341, 22.331], [5.046, 7.555, 13.777], [1.781, 0.875, 18.717], [4.14, 9.471, 17.408], [5.35, 0.552, 16.987], [3.656, 5.247, 15.224], [7.338, 0.565, 15.846], [1.34, 8.904, 15.4], [1.213, 0.479, 15.221], [9.263, 9.408, 15.866], [6.606, 0.142, 12.452], [1.731, 2.135, 17.085], [8.975, 4.487, 17.541], [5.83, 2.053, 12.783], [9.693, 1.792, 16.505]]}, "structure_after_r2SCAN": {"cell_angstrom": [10.5, 10.5, 28.0], "elements": "Si O Si Si Si O O Si O O Si O O O O O Si O Si O O O O Si O Si Si O O O O Si O O O Si Si Si O O O Si Si Si Si O Si O O O O O O Si O O Si O O O O O O O O O Si O O Si O O Hf Hf O O O O Hf O Hf O O O O O O O Hf O O O O Hf Hf O O O Hf Hf O O Hf Hf O O O Hf O O O O O O O Hf Hf O Hf O O O O O O O O Hf O Hf O Hf Hf O O Hf O Hf O Hf O Hf Hf O Dy Dy Dy O O Dy O O O O", "tags": "0001010000011000011101010110001101000011101101101010110000110100111010112122212111221112112122221221222122112211222122111122111212112112212211111111111111", "positions_angstrom": [[4.517, 4.554, 6.23], [3.075, 4.313, 6.924], [4.161, 9.939, 6.247], [8.91, 9.668, 14.058], [8.043, 7.101, 6.313], [4.165, 0.503, 10.317], [4.951, 3.144, 5.574], [3.866, 0.668, 8.728], [1.1, 3.578, 8.59], [8.564, 9.489, 8.679], [5.426, 1.963, 6.591], [8.161, 0.511, 13.615], [0.114, 3.764, 14.581], [9.339, 2.092, 8.318], [1.422, 2.11, 6.483], [8.844, 5.83, 5.716], [1.598, 0.598, 7.064], [10.366, 9.675, 13.269], [3.321, 0.446, 11.739], [8.052, 8.351, 13.737], [9.036, 8.365, 6.375], [4.767, 4.056, 11.468], [6.899, 2.22, 7.156], [9.575, 4.435, 13.508], [2.257, 0.732, 8.542], [6.079, 4.848, 10.936], [8.525, 10.116, 10.204], [7.51, 6.721, 7.81], [4.508, 1.939, 7.945], [8.569, 0.456, 6.422], [8.684, 3.3, 12.742], [0.531, 9.382, 11.796], [5.689, 4.797, 7.337], [2.422, 6.3, 13.291], [2.621, 10.382, 6.028], [6.006, 6.187, 8.109], [9.541, 4.578, 6.432], [8.461, 1.982, 6.937], [4.967, 8.221, 17.008], [5.788, 5.841, 9.675], [0.83, 7.802, 11.758], [9.264, 9.726, 7.211], [4.532, 3.036, 12.754], [0.914, 6.64, 12.93], [1.624, 3.633, 7.037], [1.87, 10.281, 11.697], [0.385, 2.452, 15.563], [5.227, 0.574, 5.776], [7.184, 3.701, 10.549], [0.638, 4.596, 6.173], [4.03, 3.842, 14.033], [5.017, 7.252, 7.388], [10.063, 9.922, 10.659], [4.612, 9.189, 14.104], [9.304, 4.631, 8.066], [4.519, 5.859, 5.239], [5.155, 7.275, 5.762], [0.322, 10.137, 7.256], [6.696, 5.77, 12.117], [3.397, 9.472, 15.149], [6.736, 7.377, 5.378], [-0.028, 5.358, 12.507], [4.384, 8.617, 5.341], [4.37, 9.854, 7.887], [7.393, 9.344, 10.979], [9.786, 3.366, 10.51], [8.402, 2.854, 11.191], [8.979, 3.137, 5.915], [8.936, 7.616, 16.837], [10.008, 3.449, 8.95], [3.359, 1.934, 12.317], [8.142, 1.251, 10.79], [3.398, 3.594, 21.03], [1.587, 7.896, 18.365], [8.642, 2.183, 20.545], [3.401, 2.221, 22.505], [1.651, 4.712, 20.728], [7.666, 0.74, 17.646], [-0.1, 3.597, 21.026], [6.865, 3.276, 18.927], [4.983, 2.587, 18.206], [6.008, 5.777, 15.233], [5.147, 2.183, 20.544], [3.396, 7.481, 22.476], [3.552, 0.981, 18.646], [7.472, 8.659, 18.781], [10.116, 0.795, 18.443], [1.654, 9.968, 20.716], [4.811, 6.966, 18.462], [6.977, 2.991, 16.507], [6.899, 5.042, 22.549], [6.68, 6.141, 18.439], [3.396, 5.039, 22.55], [-0.098, 8.851, 20.996], [5.147, 6.19, 22.114], [8.647, 4.708, 20.734], [1.867, 10.132, 17.352], [3.405, 10.277, 22.534], [8.652, 0.927, 22.122], [8.629, 6.735, 18.572], [5.147, 4.709, 20.738], [-0.099, 5.042, 22.543], [6.902, 8.848, 21.001], [10.295, 6.276, 15.987], [-0.102, 7.481, 22.468], [5.144, 7.436, 20.522], [3.116, 3.42, 18.902], [6.934, 6.722, 13.766], [5.156, 9.966, 20.719], [1.651, 7.441, 20.518], [5.893, 10.065, 14.478], [0.273, 6.163, 18.346], [6.896, 2.223, 22.506], [-0.097, 10.279, 22.534], [-0.099, 2.222, 22.496], [8.702, 2.457, 18.123], [3.403, 8.849, 20.998], [6.896, 7.482, 22.477], [6.761, 4.856, 16.793], [3.468, 8.692, 18.914], [4.245, 9.899, 12.614], [2.938, 6.238, 18.343], [8.643, 7.438, 20.519], [6.906, 10.278, 22.54], [8.656, 5.475, 14.415], [4.834, 4.488, 17.353], [1.61, 5.261, 16.167], [1.65, 6.19, 22.107], [1.124, 7.8, 16.492], [6.896, 3.595, 21.031], [0.066, 3.382, 18.897], [8.887, 9.68, 17.75], [8.649, 6.189, 22.109], [-0.218, 8.656, 18.93], [0.222, 7.266, 14.276], [5.154, 0.927, 22.123], [1.655, 2.185, 20.543], [1.641, 4.609, 18.047], [8.651, 9.966, 20.717], [1.654, 0.927, 22.12], [5.031, 7.655, 13.846], [1.551, 1.472, 18.512], [3.947, 10.015, 17.222], [5.088, 1.122, 16.744], [3.615, 5.65, 14.91], [7.048, 1.174, 15.501], [1.174, 9.6, 15.212], [0.986, 1.194, 14.831], [9.286, 9.866, 15.646], [6.448, 0.228, 12.311], [1.45, 2.724, 16.861], [8.779, 5.025, 17.283], [5.896, 2.203, 13.03], [9.421, 2.26, 16.241]]}, "notes_on_the_results": {"known_limit": "Where our DFT code holds a lanthanide's 4f shell in the core, it uses pslibrary's PAW files with an added f projector. That projector was set by agreement with VASP, so a repeat in VASP isn't wholly independent. "}, "run_times": ["melt and quench of 2 cells with the learned potential PET-MAD, 64 runs (154 atoms): 2,453 to 8,651 s each on 4 vCPUs (AMD EPYC, Intel Xeon).", "r²SCAN relaxation in our DFT code, 128 runs (154 atoms): 119 to 1,497 s each on 16 vCPUs (AMD EPYC, Intel Xeon).", "HSE06 single point in our DFT code, 4 runs (154 atoms): 420 to 805 s each on 16 vCPUs (AMD EPYC, Intel Xeon)."]}